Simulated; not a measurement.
{"what": "The passage of one Ca atom through monolayer GaSe with no defect.", "series": ["Metals through monolayer GaSe with no defect (the metal changes)", "Ca through openings in monolayer GaSe (the opening changes)", "Ca through sheets with no defect (the sheet changes)"], "method": "Plane-wave PAW DFT in our DFT code, with a smooth cutoff about 450 eV, Gaussian smearing of 0.01 eV, a dipole correction and a search for lower electronic states at each minimum and top. Structures, and every value that names no other method, are from r²SCAN+rVV10 on Γ alone, at its own lattice constant. The values of HSE06+rVV10, rev-vdW-DF2, RPBE are single points at those structures, and not their own minima or saddles. HSE06's rVV10 has our DFT code's own fitted damping. RPBE has no dispersion. Each value under energies includes the change that r²SCAN+rVV10 gave on a Γ-centred 3×3 k-mesh. The periodic cell is neutral, with one guest, and the sheet free-standing, with no substrate, metal film or field. Energies are static, with no zero-point or thermal terms, and with collinear spin and no spin–orbit coupling.", "search": "The learned potential PET-MAD-S 1.6 proposed the structures: it dropped the atom on up to ten spots of each face (or of one, where they're alike) and put it at 16 random places in the sheet, all within 2.8 Å of the cell's middle, and relaxed 4 ways through, of which 1 had its minima relaxed in DFT. The minima and tops given here were then relaxed in r²SCAN+rVV10, with every atom free and the cell fixed, the tops by a climbing elastic band. The atom was also dropped on any of the usual sites that those lacked in r²SCAN+rVV10 itself. The path is the lowest over all those hops, which may be joined through copies by symmetry. Hops that looked far lower than the highest weren't climbed. No path was tried on which the atom stays behind in place of one of the sheet's, so a lower route may exist. The landings and the path were chosen on the coarser k-mesh. In choosing the deepest minimum, one more within 0.15 eV of the lowest was also compared on the finer one.", "lab_check": "The barriers are unchecked, as we found no measured one for a metal's passage through a known opening. Against related measurements, mostly on supported sheets or bulk crystals, r²SCAN+rVV10 missed two of our marks. Taking a top under the free atom's energy plus 0.3 eV as passable, it gave 4 of 5 reported outcomes (3 of them inferred with DFT's help), but not the only one that was blocked, Au at bilayer silica. For K on graphene it gave a binding 46% (0.46 eV) stronger, and a height just over 7% lower, than those on graphite, against marks of 25% and 7%. It met our marks on 6 bond lengths in graphene's holes (1.2% off on average; 4 are EXAFS fits of N-doped carbon powders) and on adatoms' sites and magnetism (5 of 6 right, but not Co's site).", "known_errors": "The search can miss a lower path or minimum. A second one, with other random starts and twice the effort, moved 5 of 58 random cases' barriers by over 0.1 eV: one down by 0.4 eV (53%), and four up by 8 to 14%. Another learned potential led DFT to a barrier over 0.1 eV lower in 2 of 27 (by 4 to 5%), and to such a deeper minimum in 1 of 28 (by 7% of its binding). Cells about twice as large moved 10 barriers by 0.05 eV on average (1.5% of their mean, but 45% of the smallest), and their binding energies by up to 7%, though the cases that depend most on the k-mesh weren't among them. In 4 cases VASP, on the same structures, differed by up to 0.02 eV in the barrier (at most 8%) and up to 0.13 eV in the binding energy (29% of that one).", "definitions": "A minimum counts if the guest has pulled none of the sheet's atoms from its place, or else only where no other was found. A landing is the lowest such one that an atom dropped from that side relaxed into, which can lie within the sheet, or at which the proposed paths stopped at over 2.9 Å from the middle on that side, if the way from there has the same top. A barrier is the path's top over that landing, so it leaves out the energy to get away again afterwards. The binding energy is the free atom's and the empty sheet's, less that of the deepest minimum that counts, which needn't lie on the path. A height is over the sheet's middle plane, as that lies about the atom. The solid metal is fcc Ca. An atom is out of its place if it has lost over half of its bonds or, except at a landing, if the guest has taken its site. Such exchanges weren't searched for, and can lie much deeper.", "empty_sheet": {"cell": "Ga32Se32", "unstrained_lattice_constant_A": 3.751, "faces_are_alike": true, "widest_straight_channel_radius_to_the_nuclei_A": 2.17, "cell_moment_muB": {"r²SCAN+rVV10": 0.0, "HSE06+rVV10": 0.0, "rev-vdW-DF2": 0.0, "RPBE": 0.0}, "highest_filled_and_lowest_empty_level_from_the_upper_vacuum_eV": {"r²SCAN+rVV10": [-6.15, -3.47], "HSE06+rVV10": [-6.45, -3.37]}}, "free_atom_moment_muB": {"r²SCAN+rVV10": 0.0, "HSE06+rVV10": 0.0, "rev-vdW-DF2": 0.0, "RPBE": 0.0}, "energies": {"binding_energy_eV": {"r²SCAN+rVV10": 1.8, "HSE06+rVV10": 1.49, "rev-vdW-DF2": 1.51, "RPBE": 1.03}, "top_over_the_free_atom_eV": {"HSE06+rVV10": -0.12, "rev-vdW-DF2": 0.03, "RPBE": 0.78}, "deepest_minimum_over_the_solid_metal_eV": {"r²SCAN+rVV10": 0.44}}, "landing_from_above": {"height_A": 3.88, "nearest_neighbours_A": {"Se": [2.67, 2.69, 2.78]}, "guest_hirshfeld_moment_muB": 0.0, "guest_bader_charge_e": 1.48, "sheet_bonds_opened": ["Ga–Se from 2.46 to 4.02 Å", "Ga–Se from 2.46 to 3.49 Å"], "sheet_bonds_made": ["Ga–Ga from 3.75 to 2.46 Å"], "largest_move_of_a_sheet_atom_A": 1.23, "cell_moment_muB": {"r²SCAN+rVV10": 0.0, "HSE06+rVV10": 0.0, "rev-vdW-DF2": 0.0, "RPBE": 0.0}, "highest_filled_and_lowest_empty_level_from_the_upper_vacuum_eV": {"r²SCAN+rVV10": [-4.39, -2.68], "HSE06+rVV10": [-4.63, -2.65]}}, "path": {"about": "From above to below, in r²SCAN+rVV10, without the finer mesh. Energies count from the landing from above, and the images' include the smearing's entropy.", "steps": [{"minimum_eV": 0.0, "height_A": 3.88, "nearest_neighbours_A": {"Se": [2.67, 2.69, 2.78]}}, {"hop": "climbed", "top_eV": 0.56, "images_height_A": [3.88, 3.92, 3.9, 3.44, 2.66, 2.12], "images_eV": [0.0, 0.16, 0.16, 0.34, 0.56, 0.54], "images_cell_moment_muB": [0, 0, 0, 0, 0, 0]}, {"minimum_eV": 0.54, "height_A": 2.12, "nearest_neighbours_A": {"Se": [2.66, 2.71, 2.76], "Ga": [2.91]}}, {"hop": "climbed", "top_eV": 1.46, "images_height_A": [2.12, 1.62, 0.96, 0.56, 0.14, -0.05, -0.19, -0.0, 0.23], "images_eV": [0.54, 0.63, 0.79, 0.85, 0.88, 0.99, 0.84, 1.46, 0.77], "images_cell_moment_muB": [0, 0, 0, 0, 0, 0, 0, 0, 0], "its_dips_relaxed": [{"minimum_eV": 0.77, "height_A": -0.23, "nearest_neighbours_A": {"Ga": [2.74, 2.83, 2.89, 2.9, 2.96, 3.03], "Se": [2.84, 2.95]}}]}, {"minimum_eV": 0.77, "height_A": 0.23, "nearest_neighbours_A": {"Ga": [2.74, 2.83, 2.89, 2.9, 2.96, 3.03], "Se": [2.84, 2.95]}}, {"hop": "climbed", "top_eV": 1.01, "images_height_A": [0.23, 0.15, 0.0, -0.19, -0.4, -0.8, -1.3, -1.87, -2.12], "images_eV": [0.77, 0.89, 1.01, 0.81, 0.81, 0.86, 0.7, 0.58, 0.54], "images_cell_moment_muB": [0, 0, 0, 0, 0, 0, 0, 0, 0]}, {"minimum_eV": 0.54, "height_A": -2.12, "nearest_neighbours_A": {"Se": [2.66, 2.71, 2.76], "Ga": [2.91]}}, {"hop": "a copy of another by symmetry", "top_eV": 0.56, "images_height_A": [-2.12, -2.66, -3.44, -3.9, -3.92, -3.88], "images_eV": [0.54, 0.56, 0.34, 0.16, 0.16, 0.0], "images_cell_moment_muB": [0, 0, 0, 0, 0, 0]}, {"minimum_eV": 0.0, "height_A": -3.88, "nearest_neighbours_A": {"Se": [2.67, 2.69, 2.78]}}]}, "structures": {"about": "Cartesian positions in Å, from r²SCAN+rVV10, of the guest and of 24 of the sheet's atoms about its way.", "cell": [[15.003, 0.0, 0.0], [-7.501, 12.993, 0.0], [0.0, 0.0, 19.0]], "empty": ["Ga 0.00 2.17 1.22", "Ga 0.00 2.17 -1.22", "Se 1.88 1.08 2.37", "Se 1.88 1.08 -2.37", "Se 0.00 4.33 2.37", "Se 0.00 4.33 -2.37", "Ga 1.88 -1.08 1.22", "Ga 1.88 -1.08 -1.22", "Se 3.75 -2.17 2.37", "Se 3.75 -2.17 -2.37", "Ga 3.75 2.17 1.22", "Ga 3.75 2.17 -1.22", "Se -3.75 -2.17 2.37", "Se -3.75 -2.17 -2.37", "Ga -3.75 2.17 1.22", "Ga -3.75 2.17 -1.22", "Se -1.88 1.08 2.37", "Se -1.88 1.08 -2.37", "Ga 0.00 -4.33 1.22", "Ga 0.00 -4.33 -1.22", "Ga -1.88 -1.08 1.22", "Ga -1.88 -1.08 -1.22", "Se 0.00 -2.17 2.37", "Se 0.00 -2.17 -2.37"], "landing_from_above": ["Ca 1.56 -0.71 3.99", "Ga -0.04 2.32 1.27", "Ga 0.01 2.18 -1.15", "Se 1.83 1.54 2.57", "Se 1.90 1.04 -2.22", "Se -0.12 4.53 2.34", "Se 0.02 4.30 -2.37", "Ga 2.46 -2.16 1.12", "Ga 2.02 -1.13 -1.05", "Se 3.89 -1.72 3.10", "Se 3.79 -2.24 -2.42", "Ga 3.77 2.27 1.32", "Ga 3.75 2.18 -1.11", "Se -3.69 -2.14 2.39", "Se -3.73 -2.15 -2.36", "Ga -3.73 2.17 1.21", "Ga -3.73 2.15 -1.23", "Se -1.85 1.09 2.41", "Se -1.83 1.08 -2.36", "Ga -0.02 -4.53 1.15", "Ga 0.03 -4.39 -1.28", "Ga -1.84 -1.05 1.19", "Ga -1.83 -1.09 -1.23", "Se 0.09 -2.28 2.23", "Se 0.09 -2.16 -2.27"]}, "run_times": ["relaxation with r²SCAN+rVV10 in our DFT code (4 atoms): 10 s on 8 vCPUs (AMD EPYC).", "starting structures, relaxed by the learned potential PET-MAD-S 1.6 (64 atoms): 26 s on 4 vCPUs (AMD EPYC).", "r²SCAN+rVV10 relaxations in our DFT code, with searches for lower electronic states, 13 runs (64 to 65 atoms): 45 to 548 s each on 16 vCPUs (AMD EPYC, AMD EPYC 9755, Intel Xeon).", "a search for resting places and paths, by the learned potential PET-MAD-S 1.6 (65 atoms): 1,050 s on 8 vCPUs (AMD EPYC).", "r²SCAN+rVV10 climbing elastic band in our DFT code, with a search for lower electronic states at its top, 6 runs (65 atoms): 167 to 4,123 s each on 16 vCPUs (AMD EPYC, Intel Xeon).", "single points in our DFT code, with searches for lower electronic states, by r²SCAN+rVV10, rev-vdW-DF2, RPBE, 5 runs (1 to 65 atoms): 50 to 673 s each on 16 vCPUs (AMD EPYC, Intel Xeon, Intel Xeon 6975P-C).", "HSE06+rVV10 single point in our DFT code, started from r²SCAN+rVV10's, with searches for lower electronic states, 3 runs (1 to 65 atoms): 21 to 33 s each on one H100.", "single points in our DFT code, with searches for lower electronic states, by r²SCAN+rVV10 (64 atoms): 84 s on 16 vCPUs (Intel Xeon).", "HSE06+rVV10 single point in our DFT code, started from r²SCAN+rVV10's, with searches for lower electronic states (64 atoms): 24 s on one H200.", "r²SCAN+rVV10 relaxation of the solid metal in our DFT code (1 atoms): 23 s on 8 vCPUs (AMD EPYC)."]}